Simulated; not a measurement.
{"formula": "Na3InS3", "space_group": "C2/c", "property": "orbital make-up of the electronic states", "method": {"name": "r²SCAN+rVV10, with Löwdin's projections of the states", "program": "our DFT code", "known_error": "In our tests on 61 crystals, our DFT code and VASP agreed within 0.05 eV on a centre and 1 point on a share nine times in ten, but another choice of orbitals often changes a share by 10 to 60% of itself, and typically moves a centre by 0.1 eV, or by 0.3 for an early metal's d and 0.7 for a metal's p."}, "notes": ["Our DFT code projects the states on free atoms' orbitals, made orthogonal by Löwdin's method, and our own script averages over energy, so counts and shares are approximate.", "A shell's centre is the mean energy of the middle 80% of its filled states, over all its element's atoms, and its marks are the means around their 10% and 90% points. Its count includes its share of the bonds, so a formally empty shell has one too.", "Energies are from the valence-band top, and states are counted down to −17 eV. A shell may have gaps between its marks, so its centre is a mean and needn't be a level. Weight in a distant band can pull a mark far out, and the centre too.", "The shares of the highest filled and the lowest empty state are means over any states that are degenerate with them. Those within 0.3 eV can differ, since a flatter band nearby can outweigh that state.", "These states are calculated without spin–orbit coupling, which would split In 5p.", "The remaining notes are on the crystal's structure and ground state.", "The gap in r²SCAN+rVV10 is typically 20 to 30% too narrow, by our tests."], "caution": "Some of these results are doubtful; see the notes after them.", "values": {"filled_shells": {"In 5s": {"electrons_per_atom": 0.9, "centre_eV": -5.57, "lower_mark_eV": -11.8, "upper_mark_eV": -4.0}, "In 5p": {"electrons_per_atom": 1.6, "centre_eV": null, "lower_mark_eV": null, "upper_mark_eV": -1.3}, "S 3p": {"electrons_per_atom": 5.0, "centre_eV": -1.09, "lower_mark_eV": -3.1, "upper_mark_eV": -0.2}}, "shares_within_0.3_eV_of_the_valence_band_top_percent": {"S 3p": 97, "the rest": 2}, "shares_within_0.3_eV_of_the_conduction_band_bottom_percent": {"In 5s": 17, "S 3p": 17, "the rest": 66}, "shares_of_the_highest_filled_state_percent": {"S 3p": 98, "the rest": 2}, "shares_of_the_lowest_empty_state_percent": {"In 5s": 16, "S 3p": 11, "the rest": 73}}, "structure": {"cell": {"a": 15.806, "b": 13.432, "c": 7.34, "beta": 117.96}, "sites": [["Na", "4e", 0, 0.0635, 0.25], ["Na", "4e", 0, 0.7764, 0.25], ["Na", "8f", 0.0931, 0.4186, 0.046], ["Na", "8f", 0.2028, 0.0665, 0.0911], ["In", "8f", 0.1727, 0.2443, 0.598], ["S", "8f", 0.1061, 0.3895, 0.6836], ["S", "8f", 0.1166, 0.0889, 0.6751], ["S", "8f", 0.1468, 0.2352, 0.2333]], "relaxed_in": "r²SCAN+rVV10", "starting_structure": "a measured one from the Crystallography Open Database"}, "ground_state": {"method": "r²SCAN+rVV10", "program": "our DFT code", "energy_above_hull_meV_per_atom": 17, "magnetic_order": "none"}, "notes_on_the_results": {"notes": ["Part of In 5p lies far down, among the s bands, which pull its lower mark down to −11.1 eV, and can pull its centre too, which comes out at −4.73 eV, so neither is given as a value.", "The rest of the states lies in shells that aren't named, such as most elements' outer s, or in no orbital, as between the atoms. At the conduction-band bottom it is so large that the named shells are a poor description. Most metals' empty p shells aren't projected on, so their neighbours' counts and shares take in part of that weight.", "The remaining notes are on the crystal's structure and ground state.", "Only estimates put some other structures of this formula higher, so one may still be lower. They rest partly on a stored DFT result in ABINIT's r²SCAN, shifted by a fit to the scale of our DFT code's r²SCAN+rVV10, and partly on a structure that a learned potential relaxed, and DFT didn't."]}, "run_times": {"this_property": ["Our DFT code, r²SCAN+rVV10 single point with density of states (28 atoms, 36 k-points, 324-point k-mesh for the density of states): 66 s on 16 vCPUs (AMD EPYC)."]}}